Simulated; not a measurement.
{"formula": "La2TiO5", "space_group": "Pnma", "property": "point defect", "of": {"defect": "Mn on Ti's site"}, "method": {"name": "HSE06 supercell at one k-point, with the atoms held where r²SCAN left them after a search in PBEsol, and corrected for its size", "program": "VASP 6.6.1, with our DFT code for the band gap and the permittivities, and pydefect 0.10.1 for the correction", "known_error": "Twelve levels of V to Ni in five semiconductors, none an oxide or halide, lay 0.2 eV too near the valence band on average and up to 0.75."}, "notes": ["Charges from +3 to −3 were calculated, in a supercell of 96 atoms whose images lie 11.0 Å apart. There, at one mean-value k-point, away from Γ, VASP relaxed 42 defect structures with PBEsol, and then, with r²SCAN, the best at each charge that the defect held. A relaxation stops, often at its first step in the second functional, once it is predicted to gain under 4 meV more in the first or 8 meV in the second, and that gain is counted. One that runs out of steps may have up to 50 meV left. The size correction (after Kumagai and Oba) uses a static permittivity of 15 to 72 by axis.", "Where Mn has a partly filled d or f shell, its levels are less sure, since its structures and spins come from semilocal functionals, and a hybrid too can misplace such a shell.", "Only the nearest neighbours are listed, so longer bonds may be left out.", "The remaining notes are on the crystal's structure and ground state.", "In a wide-gap oxide of Ti, V, Nb, Ta, Mo or W, the gap in r²SCAN is typically 0 to 15% below the measured edge of absorption, by our tests."], "caution": "Some of these results are doubtful; see the notes after them.", "values": {"host_band_gap_eV": 5.12, "stable_charges": [2, 1, 0, -1, -2], "further_charges_may_be_stable": true, "transition_levels": [{"charges": "+2/+1", "above_valence_band_eV": 0.33, "below_conduction_band_eV": 4.8}, {"charges": "+1/0", "above_valence_band_eV": 1.11, "below_conduction_band_eV": 4.01}, {"charges": "0/-1", "above_valence_band_eV": 2.07, "below_conduction_band_eV": 3.06}, {"charges": "-1/-2", "above_valence_band_eV": 2.93, "below_conduction_band_eV": 2.2}]}, "structure": {"cell": {"a": 11.038, "b": 3.929, "c": 11.431}, "sites": [["La", "4c", 0.096, 0.25, 0.2157], ["La", "4c", 0.1364, 0.25, 0.5608], ["Ti", "4c", 0.1935, 0.25, 0.8722], ["O", "4c", 0.0385, 0.25, 0.8299], ["O", "4c", 0.2264, 0.25, 0.0337], ["O", "4c", 0.2618, 0.25, 0.3758], ["O", "4c", 0.2811, 0.25, 0.7298], ["O", "4c", 0.4915, 0.25, 0.102]], "relaxed_in": "r²SCAN", "starting_structure": "a measured one from the Crystallography Open Database"}, "ground_state": {"method": "r²SCAN", "program": "our DFT code", "energy_above_hull_meV_per_atom": 0, "magnetic_order": "none"}, "notes_on_the_results": {"notes": ["VASP then ran HSE06 on seven of the defect's structures and on the perfect cell, with the atoms held. Those are the states that were stable in r²SCAN or might become so, with any other spin that lay lowest in PBEsol but that neither of the two could hold, and the hybrid hasn't tested any other charge. The valence-band top is the perfect cell's highest level, moved by r²SCAN's step from its k-point to the true top, and the gap of 5.1 eV is HSE06's by our DFT code.", "As the Fermi level rises through the gap, the defect's charge goes from +2 to +1, then 0, then −1, then −2. (+2/+1) lies 0.33 eV above the valence-band top and 4.80 eV below the conduction-band bottom. (+1/0) lies 1.11 eV above the valence-band top and 4.01 eV below the conduction-band bottom. (0/−1) lies 2.07 eV above the valence-band top and 3.06 eV below the conduction-band bottom. (−1/−2) lies 2.93 eV above the valence-band top and 2.20 eV below the conduction-band bottom.", "Counting from the valence-band top, the study from r²SCAN's energies, in the same gap, has (+3/+2) at 0.55 eV; (+2/+1) at 0.80 eV; (+1/0) at 1.56 eV; (0/−1) at 2.55 eV; (−1/−2) at 3.26 eV. Not all of that study's levels are settled.", "At a charge of +2, with one unpaired electron and 73% of the atoms' spin on one Mn, it has 5 O at 1.63 to 1.85 Å, where Ti had 5 O at 1.78 to 2.03 Å. At a charge of +1, with two unpaired electrons and 91% of the atoms' spin on one Mn, it has 5 O at 1.68 to 2.01 Å, where Ti had 5 O at 1.78 to 2.03 Å. At a charge of 0, with three unpaired electrons and 97% of the atoms' spin on one Mn, it has 5 O at 1.78 to 1.99 Å, where Ti had 5 O at 1.78 to 2.03 Å. At a charge of −1, with four unpaired electrons and 95% of the atoms' spin on one Mn, it has 5 O at 1.89 to 2.03 Å, where Ti had 5 O at 1.78 to 2.03 Å. At a charge of −2, with five unpaired electrons and 95% of the atoms' spin on one Mn, it has 5 O at 1.99 to 2.23 Å, where Ti had 5 O at 1.78 to 2.03 Å.", "At a charge of +3, HSE06 leaves a force of 1.5 eV/Å, net of any in the perfect cell, on an atom of a localised state that misses being stable by 0.19 eV, so that state might gain up to some tenths of an eV by relaxing.", "These further numbers aren't settled. A state at a charge of −3 isn't counted, since a carrier is held only weakly or loosely, and a distortion that wasn't calculated might trap it. If it is counted, then by HSE06's own states, at +3, +2, +1, 0, −1, −2 and −3, (−2/−3) lies 0.31 eV below the conduction-band bottom. The energy of so spread an electron depends on the cell. At its one k-point, the perfect crystal's lowest empty level lies 0.00 eV above the conduction-band bottom, and the electron gains up to 0.09 eV by exchange with itself.", "In r²SCAN another spin lay about as low at a charge of +2. The hybrid may not have been run with that spin, so such a charge may be more stable than it seems here.", "In the study in r²SCAN, the last hole at a charge of +2 is bound hardly more deeply, if at all, than one that traps itself in the perfect crystal, which gains 0.90 eV with its self-interaction avoided. So it may belong or pass to the host, and that charge may not be stable. In such a compound of Ti, HSE06's gap may be too wide as well as too narrow, and the levels' depths err with it."]}, "run_times": {"this_property": ["Our DFT code, r²SCAN single point (32 atoms, 20 k-points): 21 s on 4 vCPUs (AMD EPYC).", "Our DFT code, HSE06 single point with band energies (32 atoms, 12 k-points, bands at 2 k-points): 4.9 min on 16 vCPUs (AMD EPYC).", "Our DFT code, r²SCAN single point with band energies (32 atoms, 48 k-points, bands at 4 k-points): 12 s on 16 vCPUs (AMD EPYC).", "Our DFT code, r²SCAN DFPT Γ-point phonons, permittivity and Born charges with their ground state (32 atoms, 20 k-points, further k-points of its own for the field's response): 1.9 min on 16 vCPUs (AMD EPYC).", "pydefect, finite-size charge corrections, 52 runs: 2 to 5 s each on 4 vCPUs, summing to 3.0 min.", "Its runs, timed or not, include those on the perfect crystal, and the semilocal search for the defect's structures."]}}